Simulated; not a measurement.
{"formula": "K3NpZr2Te6", "space_group": "P-1", "property": "orbital make-up of the electronic states", "method": {"name": "r²SCAN+rVV10, with Löwdin's projections of the states", "program": "our DFT code", "known_error": "In our tests on 61 crystals, our DFT code and VASP agreed within 0.05 eV on a centre and 1 point on a share nine times in ten, but another choice of orbitals often changes a share by 10 to 60% of itself, and typically moves a centre by 0.1 eV, or by 0.3 for an early metal's d and 0.7 for a metal's p."}, "notes": ["Our DFT code projects the states on free atoms' orbitals, made orthogonal by Löwdin's method, and our own script averages over energy, so counts and shares are approximate.", "A shell's centre is the mean energy of the middle 80% of its filled states, over all its element's atoms, and its marks are the means around their 10% and 90% points. Its count includes its share of the bonds, so a formally empty shell has one too.", "Energies are from the Fermi level, and states are counted down to −12 eV, or −17 for K 3p, Np 6d, Zr 4d, Te 5s and Te 5p. A shell may have gaps between its marks, so its centre is a mean and needn't be a level. Weight in a distant band can pull a mark far out, and the centre too.", "In reality the 5f states of Np are much changed by spin–orbit coupling and by correlation, which are left out, so their figures are only a rough guide.", "Densities of states are of both spins, and are converged to about 5%, except beside narrow peaks and in dips. Those at the Fermi level are averaged over about 0.1 eV, so beside a steep edge they take in its tail.", "The empty d shell of K isn't projected on, though those of Ca, Sr and Ba are. So the other atoms' figures take in part of that weight, and can read up to about a fifth higher than they would beside one of those three.", "The rest of the states lies in shells that aren't named, such as most elements' outer s, or in no orbital, as between the atoms. Most metals' empty p shells aren't projected on, so their neighbours' counts and shares take in part of that weight.", "The d shell of Np is wide enough to take in part of the neighbours' states, so its weight in the filled states and at the Fermi level can be too high.", "These states are calculated without spin–orbit coupling, which would split Te 5p.", "The remaining notes are on the crystal's structure and ground state.", "A partly filled 5f shell has several states in r²SCAN, and a calculation can end in one that is up to 0.1 eV per atom above the lowest, with another gap and another ranking of the magnetic orders. In our tests, r²SCAN's volumes for metals with moments on uranium, plutonium or americium ran from 6% too small to 15% too large. An order of the 5f electrons can distort a crystal far more here than it really does: in our tests it strained a cubic one by 3.5%.", "The ground state's moments on neptunium are the spins alone, without the orbital moments that spin–orbit coupling brings. The real moments on neptunium, and their order, may be quite different, and in many such metals they vanish.", "DFT can miss strong correlation in the 5f bands of neptunium, so the real states at the Fermi level may be quite different.", "r²SCAN+rVV10 can give a metal moments that are too large, or that the real one lacks, and can choose the wrong order."], "caution": "The crystal's structure or ground state is in some doubt; see the notes after the results.", "structure": {"cell": {"a": 7.431, "b": 7.433, "c": 8.577, "alpha": 82.31, "beta": 72.76, "gamma": 61.02}, "sites": [["K", "1a", 0, 0, 0], ["K", "2i", 0.3473, 0.3175, 0.0016], ["Np", "1f", 0.5, 0, 0.5], ["Zr", "2i", 0.1568, 0.653, 0.4988], ["Te", "2i", 0.082, 0.3461, 0.7185], ["Te", "2i", 0.2167, 0, 0.2964], ["Te", "2i", 0.4289, 0.6499, 0.7065]], "relaxed_in": "r²SCAN+rVV10", "starting_structure": "a calculated one from the Alexandria database"}, "values": {"filled_shells": {"K 3p": {"electrons_per_atom": 6.0, "centre_eV": -15.37, "lower_mark_eV": -15.5, "upper_mark_eV": -15.3}, "Np 6d": {"electrons_per_atom": 2.2, "centre_eV": null, "lower_mark_eV": null, "upper_mark_eV": -1.4}, "Np 5f": {"electrons_per_atom": 4.2, "centre_eV": -1.39, "lower_mark_eV": -2.4, "upper_mark_eV": -1.1}, "Zr 4d": {"electrons_per_atom": 2.9, "centre_eV": -2.87, "lower_mark_eV": null, "upper_mark_eV": -0.3}, "Te 5s": {"electrons_per_atom": 1.7, "centre_eV": -11.71, "lower_mark_eV": -12.2, "upper_mark_eV": -10.9}, "Te 5p": {"electrons_per_atom": 4.7, "centre_eV": -3.34, "lower_mark_eV": -4.6, "upper_mark_eV": -2.2}}, "states_at_the_fermi_level_per_eV_per_atom": 0.3, "mean_states_per_eV_per_atom_in_ranges_from_the_fermi_level": {"−1.5 to 0 eV": 0.34, "−0.3 to 0 eV": 0.19, "0 to 0.3 eV": 0.43, "0 to 1.5 eV": 0.73}, "shares_at_the_fermi_level_percent": {"Zr 4d": 66, "Np 6d": 13, "Te 5p": 10, "Np 5f": 3, "the rest": 8}, "states_at_the_fermi_level_per_eV_per_atom_of_its_element": {"Np 6d": 0.45, "Np 5f": 0.1, "Zr 4d": 1.17, "Te 5s": 0.002, "Te 5p": 0.059}}, "ground_state": {"method": "r²SCAN+rVV10", "program": "our DFT code", "energy_above_hull_meV_per_atom": 24, "magnetic_order": "ferromagnetic", "kind_of_order_is_decided_in_this_method": false}, "notes_on_the_results": {"notes": ["Part of Np 6d lies far down, among the s bands, which pull its lower mark down to −11.5 eV, and can pull its centre too, which comes out at −4.21 eV, so neither is given as a value.", "Part of Zr 4d lies far down, among the s bands, which pull its lower mark down to −6.9 eV, so that isn't given as a value.", "Within 1.5 eV of the Fermi level the density of states, per eV and atom and averaged over about 0.1 eV, is highest (1.37) at +0.65 eV. It stays above half of that from +0.38 to +0.83 eV. Within 1.5 eV of the Fermi level it is lowest (0.034) at −0.90 eV.", "The remaining notes are on the crystal's structure and ground state.", "The crystal's relaxation began in space group C2/m with 12 atoms in the primitive cell, and didn't keep that symmetry.", "The magnetic order is undecided, since an order that lay near or below parallel spins in rougher runs has no final run on this structure."]}, "run_times": {"this_property": ["Our DFT code, r²SCAN+rVV10 single point with density of states (24 atoms, 75 k-points, 432-point k-mesh for the density of states, spin-polarised): 21 min on 16 vCPUs (Intel Xeon)."]}}